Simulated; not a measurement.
{"formula": "Zn2Ga3Al7", "space_group": "P2/m", "property": "optical response and colour of a metal", "method": {"name": "r²SCAN", "program": "dft", "known_error": "In our tests on 21 metals, its reflectance near 633 nm missed the measured one by 4 percentage points in the median, but by 19 to 28 in copper, TiN and AuAl₂, and in an earlier test by 38 in VN."}, "notes": ["The spectrum is that of independent particles, without local fields or spin–orbit coupling. The free electrons' damping isn't calculated, but taken as 0.1 eV. The transitions between bands are smeared by 0.1 eV, and their lifetimes, which would smooth peaks and dips, are left out.", "A reflectance is a flat surface's at normal incidence, and the colour is that of its mirror reflection in daylight. They and ε are means over polarisations. The film is free-standing and has that mean ε, and the sunlight is AM1.5G. The sphere is far smaller than the wavelength, and a value for a range is a mean over photon energy.", "The lowest plasmon is taken as the first energy at which ε₁ rises through zero with an ε₂ under 2, or under 5 if that zero is sharp. The strongest peak of energy loss can lie far higher. Over 8 eV ε₁ often grazes zero, so the plasmon can be many eV wide, and another zero could have counted. Its energy hasn't been tested against measurement."], "caution": "The crystal's structure or ground state is in some doubt; see the notes after the results.", "structure": {"cell": {"a": 4.998, "b": 2.872, "c": 13.883, "beta": 89.1}, "sites": [["Zn", "2m", 0.3441, 0, 0.6706], ["Ga", "1a", 0, 0, 0], ["Ga", "2n", 0.1412, 0.5, 0.32], ["Al", "1e", 0.5, 0.5, 0], ["Al", "2m", 0.2532, 0, 0.4749], ["Al", "2m", 0.331, 0, 0.1626], ["Al", "2n", 0.1811, 0.5, 0.8345]], "relaxed_in": "r²SCAN", "starting_structure": "a calculated one from the Alexandria database"}, "values": {"unscreened_plasma_energy_of_free_electrons_eV": 8.36, "least_unscreened_plasma_energy_over_polarisations_eV": 7.81, "polarisation_of_plasmon_and_onset": "none, as they are those of the mean ε", "lowest_plasmon_eV": 14.72, "interband_onset_eV": null, "reflectance_percent": {"450 nm": 90, "550 nm": 90, "633 nm": 89, "650 nm": 89}, "permittivity_at_633_nm": {"ε1": -55, "ε2": 27}, "interband_ε2": {"0.5 eV": 267, "0.75 eV": 171, "1 eV": 120, "1.25 eV": 71, "1.5 eV": 51, "2 eV": 25, "3 eV": 7.0, "5 eV": 1.4}, "plasmonic_quality_−ε1/ε2_at_633_nm": 2.0, "colour_CIELAB": {"L*": 96, "a*": 0, "b*": 0, "C*": 0}, "sunlight_absorbed_by_an_opaque_piece_percent": 10, "daylight_through_a_10_nm_film_percent": 8, "width_of_hyperbolic_range_eV": 0.0, "absorption_of_a_small_sphere_in_water_um2_per_um3": {"400 to 700 nm": 2.8, "700 to 1350 nm": 0.81}, "mean_interband_ε2_from_800_to_2500_nm": 125}, "ground_state": {"method": "r²SCAN", "program": "dft", "energy_above_hull_meV_per_atom": 114, "magnetic_order": "none"}, "notes_on_the_results": {"notes": ["The free electrons' plasma energy is 8.36 eV (8.6 along b, 8.6 nearly perpendicular to the bc plane and 7.8 at 8° from c). With the transitions between bands, the lowest plasmon lies at 14.72 eV, where the mean ε₁ rises through zero and ε₂, with the free electrons' part, is 0.14.", "The mean ε₂ of the transitions between bands is already over 1 at 0.3 eV, the lowest energy that is looked at, so no onset is given. A clear window, in which it stays under 1 just above the plasmon, is looked for only where the plasmon lies under 5 eV.", "The absorption of a small sphere of it in water has no strong, clear peak between 0.5 and 5 eV, but rises to 26 μm² per μm³ by 5 eV. The sphere's plasmon needs ε₁ near −3.5 and a small ε₂.", "The remaining notes are on the crystal's structure and ground state.", "The crystal's relaxation moved far from the starting structure."]}, "run_times": {"this_property": ["r²SCAN single point with independent-particle optics (12 atoms, 308 k-points, 154-point k-mesh for the optics, 105 bands, k·p interpolation between the k-points): 49 s on 16 vCPUs (Intel Xeon)."]}}